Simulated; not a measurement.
{"formula": "In2Ge2O7", "space_group": "Fd-3m", "property": "point defect", "of": {"defect": "interstitial O"}, "method": {"name": "r²SCAN supercell at one k-point, searched from several starting structures in PBEsol, relaxed in VASP, given its energies by single points in our DFT code, corrected for its size, and set against HSE06's band edges", "program": "VASP 6.6.1 for the supercells' structures, with our DFT code for their energies, our DFT code for the band edges and the permittivity, and pydefect 0.10.1 for the correction", "known_error": "This sort of defect wasn't checked systematically, but donors' levels deeper than 0.1 eV were 0.4 eV from measured ones on average, and anion vacancies' 0.6 eV; formation energies were 0.5 eV off for Schottky and Frenkel pairs, nearly all in halides, and a like calculation of neutral oxygen vacancies was 0.8 eV off. All those tests but the oxygen vacancies' had VASP's energies for the supercells, and not our DFT code's. The cells weren't relaxed again in our DFT code, which would usually change the energies only slightly."}, "notes": ["O₂ is taken as no richer than at 1000 K and 1 bar, and all else is at 0 K.", "The remaining notes are on the crystal's structure and ground state.", "The gap of an oxide of Zn, Cd, In or tetravalent Sn in r²SCAN is often half the real one."], "caution": "Some of these results are doubtful; see the notes after them.", "structure": {"origin_choice": 2, "cell": {"a": 9.738}, "sites": [["In", "16c", 0, 0, 0], ["Ge", "16d", 0.5, 0.5, 0.5], ["O", "8a", 0.125, 0.125, 0.125], ["O", "48f", 0.4214, 0.125, 0.125]], "relaxed_in": "r²SCAN", "starting_structure": "a calculated one from the Materials Project"}, "values": {"host_band_gap_eV": 3.09, "stable_charges": [2, 0], "further_charges_may_be_stable": true, "transition_levels": [{"charges": "+2/0", "above_valence_band_eV": 1.04, "below_conduction_band_eV": 2.04}], "formation_energy_with_fermi_level_at_valence_band_top_eV": {"+2": 1.05, "0": 3.14, "-1": 7.13, "-2": 9.86}, "formation_energy_with_fermi_level_in_mid_gap_eV": 3.14, "growth_for_these_energies": {"favours_the_defect": "most", "chemical_potentials_from_elements_at_0_K_eV": {"O": -1.1}, "in_equilibrium_with": ["O₂ gas at 1000 K and 1 bar"]}, "opposite_growth": {"chemical_potentials_from_elements_at_0_K_eV": {"O": -2.75}, "in_equilibrium_with": ["elemental Ge", "solid In₂O₃ from the Materials Project"], "adds_to_formation_energy_eV": 1.65}}, "ground_state": {"method": "r²SCAN", "program": "our DFT code", "energy_above_hull_meV_per_atom": 0, "magnetic_order": "none"}, "notes_on_the_results": {"notes": ["Charges from +2 to −2 were calculated, in a supercell of 88 atoms whose images lie 9.7 Å apart. There, at one mean-value k-point, away from Γ, VASP relaxed 18 defect structures with PBEsol, and then, with r²SCAN, the best at each charge that the defect held. A relaxation stops, often at its first step in the second functional, once it is predicted to gain under 4 meV more in the first or 8 meV in the second, and that gain is counted. One that runs out of steps may have up to 50 meV left. The size correction (after Kumagai and Oba) uses a static permittivity of 19.8.", "Aligned by the mean electrostatic potential, HSE06's valence-band top lies 0.80 eV below r²SCAN's, and its conduction-band bottom 0.21 eV above r²SCAN's, whose gap is 2.07 eV with the supercell's settings. Unless it is said below, a deep level stays put while those edges move, so its depth changes by that edge's shift.", "The formation energies and levels are from single points in our DFT code with r²SCAN, at the same k-point, on the structures that VASP relaxed: the perfect cell's and the defect's at charges of +2, +1, 0, −1 and −2. The elements' energies are our DFT code's too, as the chemical potentials are. The structures, the spins, the orbitals that decide which states count and the relaxation that follows a capture are VASP's. So are r²SCAN's own gap and band edges above.", "The level (+2/0) takes more than one electron at once, but the energy at a charge of +1 isn't settled, so a negative U isn't shown. No negative state was found to be stable in the gap (though the crossing (0/−2) lies only 0.27 eV inside the conduction band).", "At a charge of 0, it has 1 O at 1.43 Å. At a charge of +2, it has 2 O at 1.45 to 1.49 Å.", "At a charge of −2 it or the atoms near it can rearrange, but the best such structure that was found seems to miss being stable by 0.55 eV (which isn't settled) where it comes nearest: it has 3 In at 2.09 Å and 7 O at 2.22 to 2.45 Å.", "From its element at 0 K, whatever else that would form, it costs 1.10 eV less.", "The following capture's numbers are only for information, and aren't settled, since the energy of one of its two charges isn't. At a charge of +2 the defect can capture an electron from the conduction-band bottom, which frees 1.76 eV. Its luminescence isn't settled, since with the atoms held the charge of +1 didn't stay on the defect, so these numbers are only for information. The atoms then move, and give 2.64 eV to phonons, which is more than that, so it gives off no light. Of that relaxation, 0.30 eV is the correction for the cell's size, mostly for the ions' polarisation beyond it. The motion and its forces are only those within the cell. By the forces that set off that motion, the phonons' mean energy is 12 meV, and so the Huang–Rhys factor is 212. The two states' parabolas cross 0.07 eV up, which is the classical barrier to capture without light. Any error in HSE06's gap passes into these energies. This capture is at the level (+2/+1), 1.32 eV above the valence-band top and 1.76 eV below the conduction-band bottom. That isn't among the levels above, since the state at a charge of +1 seems to miss being stable by 0.28 eV (which isn't settled) where it comes nearest. In that state, with one unpaired electron and 48% of the atoms' spin on three O, it has 1 O at 1.43 Å.", "This method gives each carrier all of its band edge's move from r²SCAN to HSE06, or none of it, though a carrier may really take a part. Carriers that several atoms near the defect share are given none, which may leave the calculated state too low at a charge of +1. So the energy at a charge of +1 turns on that, and isn't settled.", "These numbers aren't settled, and are only for information. With the Fermi level at the valence-band top, the formation energy came out at 2.37 eV at a charge of +1.", "Each charge's spin was chosen at a k-point that splits degenerate levels, and in PBEsol unless another came close there, so a higher one may be the true one. Only its likeliest places were calculated, so a lower one may have been missed. Only the nearest neighbours are listed, so longer bonds may be left out. HSE06 often makes so wide a gap too narrow, by a few tenths of an eV or, in the widest, by over 2 eV, so levels may lie further from one edge or both than is given, and one just inside the true gap may be missed. The edges' error also passes into the formation energies of charged states, and of those with a shallow or localised carrier."]}, "run_times": {"this_property": ["Our DFT code, r²SCAN single point, 7 runs: from 5 s (22 atoms, 4×4×4 k-mesh) to 1.7 min (89 atoms, 1 k-point, spin-polarised, charged cell) on 4 vCPUs, summing to 6.4 min.", "Our DFT code, HSE06 single point with band energies (22 atoms, 4×4×4 k-mesh, bands at 1 k-point): 37 s on 16 vCPUs (AMD EPYC).", "Our DFT code, r²SCAN single point with band energies (22 atoms, 5×5×5 k-mesh, bands at 4 k-points): 7 s on 4 vCPUs (AMD EPYC 9R45).", "Our DFT code, r²SCAN DFPT Γ-point phonons, permittivity and Born charges with their ground state (22 atoms, 4×4×4 k-mesh, further k-points of its own for the field's response): 2.2 min on 4 vCPUs (Intel Xeon).", "pydefect, finite-size charge corrections, 19 runs: 2 to 3 s each on 4 vCPUs (AMD EPYC), summing to 44 s.", "Its runs, timed or not, include those on the perfect crystal, and any on an element, but not those behind its hull of competing phases."]}}